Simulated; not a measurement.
{"formula": "LaAgO2", "space_group": "R-3m", "property": "band gap", "method": {"name": "HSE06, without phonons or spin–orbit coupling, but for the values that name the coupling", "program": "dft", "known_error": "In our tests on crystals other than halides to which it gave 4 to 6 eV, HSE06 missed 14 measured band gaps by 0.4 eV on average, nearly always too narrow, and 28 edges of absorption by as much, either way."}, "notes": ["HSE06's band edges were sought on its k-mesh, at points where the ground state's bands lie at or near their edges, and where its own levels pointed to a narrower gap. So a place that symmetry doesn't fix is usually taken from those bands, and is only rough.", "Coordinates of k are in the reciprocal axes of the conventional cell."], "values": {"band_gap_eV": 4.23, "gap_type": "indirect", "valence_top_at": "near k = (0.35, 0.29, 0.5)", "conduction_bottom_at": "Γ", "least_direct_gap_eV": 4.27, "least_direct_gap_at": "zone-boundary point k = (0.5, 0, 0.5)", "band_gap_with_spin_orbit_eV": 4.13}, "structure": {"cell": {"a": 3.82, "c": 18.46}, "sites": [["Ag", "3a", 0, 0, 0], ["La", "3b", 0, 0, 0.5], ["O", "6c", 0, 0, 0.1105]], "relaxed_in": "r²SCAN", "starting_structure": "a calculated one from the Materials Project"}, "ground_state": {"method": "r²SCAN", "program": "dft", "energy_above_hull_meV_per_atom": 23, "band_gap_eV": 3.31, "magnetic_order": "none"}, "notes_on_the_results": {"notes": ["The gap with spin–orbit coupling is HSE06's, less the 0.10 eV that the coupling takes from the gap in r²SCAN on this structure."]}, "run_times": {"this_property": ["HSE06 single point with band energies (4 atoms, 64 k-points, bands at 3 k-points): 9 s on 16 vCPUs (AMD EPYC).", "r²SCAN+SOC single point with band energies (4 atoms, 108 k-points, with a search for the band edges over many further k-points): 8 s on 4 vCPUs (AMD EPYC).", "Together these used 2.9 vCPU-minutes.", "Of these, the runs added for a study of the band edges with spin–orbit coupling (methods run: r²SCAN+SOC) used 32 vCPU-seconds.", "A calculation may also rest on runs that weren't added for it."]}}